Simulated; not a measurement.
{"formula": "Hf3Co8Cu", "space_group": "R3m", "property": "magnetic ground state among collinear orders", "method": {"name": "r²SCAN", "program": "dft", "known_error": "On metals of V to Ni other than oxides and halides in our tests, it told rightly whether a magnet has a net moment or is an antiferromagnet in 82 of 96, made strong magnets' net moments 14% too large on average, and gave moments to 13 of 22 that have no magnetic order. Its competing phases and elements may have used any of our builds. Put on one zero, their energies agreed within 0.13 meV per atom in nine of ten, but about one magnetic run in fifty ended in another state."}, "notes": ["The moments are spins alone, and a site's is that within a sphere whose radius is about 0.4 of its atom's shortest bond.", "A label such as Hf1 counts that element's sites, in the structure's order.", "The values with spin–orbit coupling rest on a further run, with no atom moved and the spins started along c. All the others leave it out.", "Moments that are too large can reverse the polarisation's sign, as they do in iron.", "r²SCAN puts the magnetic metals Cr, Fe and Co too low in energy beside many of their compounds, so one that has been made can seem unstable, most of all where that element is among its competing phases.", "In our tests r²SCAN made most magnetic metals' net moments too large, a few by over half. A weak moment can be several times too large, and even a large one may not be real."], "caution": "Some of these results are doubtful; see the notes after them.", "structure": {"cell": {"a": 4.816, "c": 23.523}, "sites": [["Hf", "3a", 0, 0, 0], ["Hf", "3a", 0, 0, 0.129], ["Hf", "3a", 0, 0, 0.5144], ["Co", "3a", 0, 0, 0.3171], ["Co", "3a", 0, 0, 0.8175], ["Co", "9b", 0.1666, 0.8334, 0.4], ["Co", "9b", 0.1652, 0.8348, 0.9016], ["Cu", "3a", 0, 0, 0.6343]], "relaxed_in": "r²SCAN", "starting_structure": "a calculated one from the Alexandria database"}, "values": {"magnetic_order": "ferromagnetic", "kind_of_order_is_decided_in_this_method": true, "net_moment_μB_per_formula_unit": 9.8, "magnetisation_T": 0.72, "site_moments_μB": {"Hf1": -0.27, "Hf2": -0.28, "Hf3": -0.29, "Co1": 1.68, "Co2": 1.5, "Co3": 1.53, "Co4": 1.47}, "spin_polarisation_at_fermi_level_percent": -53, "with_spin_orbit": {"sizes_of_spin_moments_μB": {"Hf": 0.28, "Co": {"from": 1.45, "to": 1.66}}, "net_spin_moment_μB_per_formula_unit": 9.62}, "without_it_on_the_same_k_points": {"sizes_of_spin_moments_μB": {"Hf": 0.28, "Co": {"from": 1.45, "to": 1.67}}, "net_spin_moment_μB_per_formula_unit": 9.61}, "list_of_orders": [{"order": "parallel spins", "energy_meV_per_magnetic_atom": 0}, {"order": "spins opposed in none of the Co1–Co4 pairs at 2.39 Å, none of the Co1–Co3 pairs at 2.40 Å, none of the Co2–Co4 pairs at 2.41 Å and all of the Co2–Co3 pairs at 2.42 Å", "energy_meV_per_magnetic_atom": 26}, {"order": "spins opposed in all of the Co1–Co4 pairs at 2.39 Å, none of the Co1–Co3 pairs at 2.40 Å, none of the Co2–Co4 pairs at 2.41 Å and none of the Co2–Co3 pairs at 2.42 Å", "energy_meV_per_magnetic_atom": 28}]}, "ground_state": {"method": "r²SCAN", "program": "dft", "energy_above_hull_meV_per_atom": 38}, "notes_on_the_results": {"notes": ["By their coarse meshes of k-points, the list's energies can be several meV off.", "The polarisation is averaged over about 0.1 eV, and is negative since it favours the minority spin.", "The opposed moments on Hf are too small to count in the order's name, and over 0.5 μB they would make it ferrimagnetic.", "This is the lowest state found from 19 collinear starts. The list's distances and energies, per Co, are from rougher runs with fewer k-points, on the structure relaxed from parallel spins. With the two compared states relaxed and with the full k-points, the best other state of short period (spins opposed in all of the Co1–Co4 pairs at 2.39 Å, none of Co1–Co3 at 2.40 Å, all of Co2–Co4 at 2.41 Å and none of Co2–Co3 at 2.42 Å) lies 56 meV per Co higher. An order that turns over less often, as with two layers up and two down, or unevenly, as with one spin in four, lies closer to parallel spins, at +22 meV per Co with the full k-points, but isn't counted as the best other state. At least one more order whose period is longer than the shortest in its direction lies closer too, and isn't counted either. The list leaves out further states, from +36 up."]}}